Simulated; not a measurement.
{"formula": "OsB2", "space_group": "Pmmn", "property": "the elastic constants, and the bulk, shear and Young's moduli, in HSE06", "method": {"name": "small strains in HSE06, starting from the crystal as relaxed in HSE06", "program": "dft", "run_in": "HSE06", "as_run": ["The DFT code strained the relaxed crystal in HSE06. Its stresses are corrected for a coarse k-mesh by runs of r²SCAN. r²SCAN has next to no gap there, so a second coarse mesh checks that correction."], "in_general": "The crystal is relaxed in HSE06, with D3 dispersion if its ground state is in HSE06+D3 or has layers, chains or molecules, and strained slightly along each independent direction, in its magnetic order. Each cell's atoms are relaxed on a coarse k-mesh, and r²SCAN's change of stress on a fine one corrects for that, except in magnetic, correlated or nearly gapless insulators. The moduli are Hill's means at 0 K. The DFT code relaxes the crystal and each strained cell's atoms, and gives the stresses. Our own scripts combine them and fit the constants.", "caveats": ["Those differ slightly, which adds to the error of any difference between the runs, and can by itself fail a check."]}, "values": {"bulk_modulus_in_HSE06_in_GPa": 339, "shear_modulus_in_HSE06_in_GPa": 187, "Young's_modulus_in_HSE06_in_GPa": 473}, "structure": {"origin_choice": 2, "cell": {"a": 2.855, "b": 4.667, "c": 4.069}, "sites": [["Os", "2a", 0.25, 0.25, 0.1562], ["B", "4e", 0.25, 0.0555, 0.6393]], "relaxed_in": "HSE06", "starting_structure": "a measured one from the Crystallography Open Database"}, "notes_on_the_results": {"notes": ["The DFT code strained the relaxed crystal in HSE06. Its stresses are corrected for a coarse k-mesh by runs of r²SCAN. r²SCAN has next to no gap there, so a second coarse mesh checks that correction.", "Elastic constants in GPa (atoms relaxed under strains of about 2%, x along a and y in the plane of a and b): C₁₁ = 609, C₁₂ = 185, C₁₃ = 131, C₂₂ = 630, C₂₃ = 189, C₃₃ = 822, C₄₄ = 216, C₅₅ = 80.2, C₆₆ = 213.", "A polycrystal, by Hill's mean: bulk modulus 339 GPa, shear modulus 187 GPa, Young's modulus 473 GPa, Poisson's ratio 0.27.", "With 350 k-points on the coarse mesh in place of 250, the bulk and shear moduli are 339 and 186 GPa, and single strains' stiffnesses move by up to 2%.", "Held at HSE06's lattice and not its own, and with its atoms relaxed, r²SCAN gives a bulk modulus of 341 GPa and a shear modulus of 188 GPa."], "on_the_method": {"caveats": ["With 350 k-points on the coarse mesh in place of 250, the bulk and shear moduli are 339 and 186 GPa, and single strains' stiffnesses move by up to 2%."]}}, "run_times": {"this_calculation": ["r²SCAN relaxation in a fixed cell for the elastic constants, 7 runs (6 atoms, 6,120 k-points): from 20 s (4 steps) to 82 s (5 steps) on 16 vCPUs, summing to 6.2 min.", "HSE06 relaxation in a fixed cell for the elastic constants, 6 runs (6 atoms, 250 k-points): from 54 s (4 steps) to 67 s (5 steps) on 16 vCPUs (AMD EPYC), summing to 6.1 min.", "r²SCAN single point for the elastic constants, 12 runs (6 atoms): from 4 s (250 k-points) to 6 s (350 k-points) on 4 vCPUs (AMD EPYC), summing to 59 s.", "r²SCAN single point for the elastic constants, 6 runs (6 atoms, 6,120 k-points): 9 to 17 s each on 16 vCPUs, summing to 74 s.", "HSE06 single point for the elastic constants, 6 runs (6 atoms, 350 k-points): 35 to 80 s each on 16 vCPUs (Intel Xeon), summing to 5.1 min.", "Together these used 5.0 vCPU-hours."]}}